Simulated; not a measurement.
{"formula": "Fe2Rh4GaAl", "space_group": "P4/mmm", "property": "magnetic ground state among collinear orders", "method": {"name": "r²SCAN", "program": "dft", "known_error": "On metals of V to Ni other than oxides and halides in our tests, it told rightly whether a magnet has a net moment or is an antiferromagnet in 82 of 96, made strong magnets' net moments 14% too large on average, and gave moments to 13 of 22 that have no magnetic order. Its competing phases and elements may have used one too. Put on one zero, their energies agreed within 0.13 meV per atom in nine of ten, but about one magnetic run in fifty ended in another state."}, "notes": ["The moments are spins alone, and a site's is that within a sphere whose radius is about 0.4 of its atom's shortest bond.", "A label such as Fe1 counts that element's sites, in the structure's order.", "Moments that are too large can reverse the polarisation's sign, as they do in iron.", "In our tests r²SCAN made most magnetic metals' net moments too large, a few by over half. A weak moment can be several times too large, and even a large one may not be real."], "caution": "Some of these results are doubtful; see the notes after them.", "structure": {"cell": {"a": 4.243, "c": 5.944}, "sites": [["Fe", "1a", 0, 0, 0], ["Fe", "1d", 0.5, 0.5, 0.5], ["Rh", "4i", 0, 0.5, 0.249], ["Ga", "1b", 0, 0, 0.5], ["Al", "1c", 0.5, 0.5, 0]], "relaxed_in": "r²SCAN", "starting_structure": "a calculated one from the Open Quantum Materials Database"}, "values": {"magnetic_order": "ferromagnetic", "kind_of_order_is_decided_in_this_method": true, "net_moment_μB_per_formula_unit": 8.92, "magnetisation_T": 0.97, "site_moments_μB": {"Fe1": 3.42, "Fe2": 3.42, "Rh": 0.57}, "spin_polarisation_at_fermi_level_percent": -75, "list_of_orders": [{"order": "parallel spins", "energy_meV_per_magnetic_atom": 0}, {"order": "spins opposed in half of the Fe1–Fe2 pairs at 4.22 Å, none of the Fe1–Fe1 pairs at 4.24 Å and none of the Fe2–Fe2 pairs at 4.24 Å", "energy_meV_per_magnetic_atom": 58}, {"order": "spins opposed in half of the Fe1–Fe2 pairs at 4.22 Å, all of the Fe1–Fe1 pairs at 4.24 Å and none of the Fe2–Fe2 pairs at 4.24 Å", "energy_meV_per_magnetic_atom": 84}, {"order": "spins opposed in all of the Fe1–Fe2 pairs at 4.22 Å, none of the Fe1–Fe1 pairs at 4.24 Å and none of the Fe2–Fe2 pairs at 4.24 Å", "energy_meV_per_magnetic_atom": 124}]}, "ground_state": {"method": "r²SCAN", "program": "dft", "energy_above_hull_meV_per_atom": 0}, "notes_on_the_results": {"notes": ["By their coarse meshes of k-points, the list's energies can be several meV off.", "The polarisation is averaged over about 0.1 eV, and is negative since it favours the minority spin.", "This is the lowest state found from 11 collinear starts. The list's distances and energies, per Fe, are from rougher runs with fewer k-points, on the structure relaxed from parallel spins. With the two compared states relaxed and with the full k-points, the best other state of short period (spins opposed in half of the Fe1–Fe2 pairs at 4.22 Å, all of Fe1–Fe1 at 4.24 Å and all of Fe2–Fe2 at 4.24 Å) lies 117 meV per Fe higher. An order that turns over less often, as with two layers up and two down, or unevenly, as with one spin in four, lies closer to parallel spins, at +48 meV per Fe with the full k-points, but isn't counted as the best other state. At least one more order whose period is longer than the shortest in its direction lies closer too, and isn't counted either. The list leaves out further states, from +89 up.", "It isn't a half-metal: the minority spin has a gap of 0.33 eV, but the Fermi level lies 0.13 eV above it."]}}